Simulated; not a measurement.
{"formula": "AgRhO3", "space_group": "Pmma", "property": "magnetic moments under pressure", "method": {"name": "r²SCAN, from cells of slightly less and more volume with the shape and atoms relaxed, at 0 K", "program": "dft", "known_error": "In our tests of r²SCAN on three strongly magnetic metals, the net moment's fall with pressure was within 12% of the measured one in two of them, but three times too small in YFe₂, and in 29 crystals whose d ln m/d ln V was 1 or more, another meta-GGA found no magnetic order in half, and typically differed by a factor of two in the rest."}, "notes": ["The remaining notes are on the crystal's structure and ground state.", "Without a U, r²SCAN can turn an insulating oxide or halide with moments into a metal.", "r²SCAN can give a metal moments that are too large, or that the real one lacks, and can choose the wrong order."], "caution": "The crystal's structure or ground state is in some doubt; see the notes after the results.", "structure": {"cell": {"a": 7.216, "b": 3.046, "c": 5.292}, "sites": [["Ag", "2e", 0.25, 0, 0.4859], ["Rh", "2b", 0, 0.5, 0], ["O", "2f", 0.25, 0.5, 0.1251], ["O", "4i", 0.0302, 0, 0.7577]], "relaxed_in": "r²SCAN", "starting_structure": "a calculated one from the Alexandria database"}, "values": {"log_moment_slope_with_log_volume": 10.5, "hydrostatic_bulk_modulus_GPa": 162}, "ground_state": {"method": "r²SCAN", "program": "dft", "energy_above_hull_meV_per_atom": 64, "magnetic_order": "antiferromagnetic", "kind_of_order_is_decided_in_this_method": false}, "notes_on_the_results": {"notes": ["With 2% less and more volume (steps of 0.02 in ln V), and the shape and atoms relaxed, in the same magnetic order, the pressure changes by +3.47 and −2.99 GPa, which is a bulk modulus of 162 GPa. Each 1% of volume changes a by 0.27%, b by 0.39% and c by 0.35%.", "The integral of the spin density's size, which is 0.15 μB per atom, changes by −19.57% when squeezed and by +22.34% when stretched, so d ln m/d ln V is 10.48.", "The remaining notes are on the crystal's structure and ground state.", "The magnetic order is undecided, since the lowest states are too close to rank with confidence."]}, "run_times": {"this_property": ["r²SCAN relaxation in a fixed cell, 8 runs (20 atoms, 360 k-points, spin-polarised): from 26 s (2 steps) to 80 s (5 steps) on 16 vCPUs (Intel Xeon), summing to 6.3 min."]}}